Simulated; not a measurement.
{"material": "amorphous SiO₂/largely crystalline HfO₂ with an oxide layer of 75% Y and 25% Sc", "family": "dipole layers between amorphous silica and largely crystalline hafnia", "design": {"dopant": "Y", "codopant": "Sc", "share": 25}, "added_cations_1e14_per_cm2": {"Sc": 1.81, "Y": 5.44}, "method": "Learned potentials made this structure. NEP89 quenched the two films, and PET-MAD relaxed them, and then, with every mass set to 25 u, melted the middle of the stack at 5000 K, held it at 3200 K for 4.5 ps, cooled it to 1400 K in 9 ps and then to 100 K, and relaxed it. r²SCAN at 500 eV (PAW, Γ point, dipole correction) then relaxed it for up to 12 steps, towards 0.12 eV/Å. Atoms tagged 0 stayed where the potentials put them, and those tagged 2 moved as one body. The undoped stacks' and crystalline oxides' values were calculated beforehand in the DFT code, with the same PAW files. A threshold shift is the vacuum step of a blank, which is the same stack with a layer of HfO₂, less this stack's.", "check_against_measurements": "This method missed its check: for six elements, differences between mean shifts were 0.32 V off, where 0.25 was allowed and predicting no change gives 0.44. That supports a large change's direction, and not its size. The other quantities are unchecked. Measured with Sc alone, in other stacks: −0.05 V for a whole film of its oxide, with fixed charge taken out (Adachi et al., ECS Transactions 11(4), 157, 2007). Measured with Y alone, in other stacks: −0.14 V for 0.1 nm of its oxide, and −0.22 V for 0.7 nm (Zheng et al., IEEE Transactions on Electron Devices, 2022).", "limits": "There is no silicon channel, gate metal or fixed charge, and the layer was put at the interface by hand. The potentials have no explicit long-range electrostatics. PET-MAD's energies favour large dipoles more than r²SCAN's do, so it probably exaggerates differences between layers. The slab's free faces can set its gap. The melt's height is fixed by an assumed volume for each oxide, which the added thickness mostly repeats.", "note": "This is one small glass. Its step scatters from glass to glass by 0.6 to 1.2 V, depending on the layer, so only the mean of many is a prediction. A state's shares are as the DFT code divides it among the atoms, and another division would give other shares.", "zero_of_the_shifts": "The blank only adds HfO₂ to HfO₂, which should shift nothing, yet its vacuum step lies 0.26 ± 0.05 V from that of the stack with no layer, for an unknown cause. So the zero of these shifts is unsure by about that much, and those from the blank were mostly more negative than the measured ones.", "threshold_shift_of_all_cells_V": {"mean": -0.371, "standard_error": 0.071, "cells": 128, "mean_from_the_stack_with_no_layer": -0.106}, "r2SCAN": {"vacuum_step_hafnia_less_silica_eV": -1.392, "slab_gap_eV": 3.976, "highest_filled_state_shares": {"Si": 0.0, "O": 0.95, "Hf": 0.02, "Y": 0.02, "Sc": 0.0}, "lowest_empty_state_shares": {"Si": 0.0, "O": 0.44, "Hf": 0.54, "Y": 0.02, "Sc": 0.0}, "threshold_shift_V": -0.525, "largest_force_left_eV_per_angstrom": 0.759, "dopants": {"Sc": {"effective_coordination_number": 4.98, "oxygen_bond_angstrom": 2.07, "share_of_its_oxygens_on_Si": 0.44, "share_of_its_oxygens_on_Hf": 0.56}, "Y": {"effective_coordination_number": 5.34, "oxygen_bond_angstrom": 2.272, "share_of_its_oxygens_on_Si": 0.38, "share_of_its_oxygens_on_Hf": 0.72}}, "Si_O_Si_bridges": 42, "oxygens_on_one_Si": 13, "O_O_bonds": 0}, "structure_from_the_learned_potentials": {"cell_angstrom": [10.5, 10.5, 29.0], "elements": "Si Si O O Si O Si O O O O O Si O O O Si O O O O Si O O Si O O O O O Si O O O O O O Si O O Si O O O Si O O O O O O Si O Si O O O Si O Si Si O Si Si Si Si Si O Si O Si O O O O Hf O Hf O O Hf O O Hf Hf Hf O Hf Hf O Hf O O O O O O O O Hf Hf O O O Hf Hf O Hf O O O O O Hf O O Hf Hf O O O Hf O O O O O Hf O O O Hf Hf O O O O Hf Hf Hf O O O O Y O Sc O O O O O O Y O Sc O O Y O Y Y Y O", "tags": "11101100101010010100111100111001100011101110011100100000011110100000011022212222111112112111122221212221221222112112221111211121112221221121212111111111111111111111", "positions_angstrom": [[1.774, 6.594, 12.834], [10.367, 4.807, 11.372], [9.424, 7.735, 9.921], [8.092, 8.083, 7.696], [0.158, 2.735, 9.046], [0.774, 7.126, 14.067], [3.524, 4.917, 7.721], [3.116, 3.634, 6.777], [2.154, 9.724, 10.565], [4.098, 6.416, 5.23], [4.244, 3.536, 11.392], [0.769, 2.7, 5.8], [1.678, 9.3, 12.041], [2.774, 8.664, 6.2], [2.64, 6.227, 7.362], [10.127, 1.589, 10.058], [5.498, 5.743, 5.862], [0.296, 4.064, 9.995], [1.29, 6.825, 5.274], [4.812, 10.078, 5.794], [4.678, 9.119, 10.366], [5.039, 4.939, 11.573], [0.901, 6.043, 11.579], [1.838, 10.109, 13.42], [6.309, 0.128, 5.988], [5.06, 5.32, 7.368], [8.383, 7.893, 12.352], [5.57, 5.007, 13.111], [3.425, 4.183, 9.187], [6.863, 2.955, 7.431], [2.055, 2.389, 6.757], [5.22, 2.272, 9.08], [3.413, 1.307, 10.318], [10.346, 6.828, 7.615], [1.585, 2.335, 8.315], [8.13, 5.674, 8.709], [7.818, 8.936, 14.949], [8.677, 1.246, 10.781], [7.623, 1.642, 9.635], [6.619, 6.899, 5.806], [8.502, 9.058, 16.495], [8.321, 2.067, 12.112], [6.697, 7.218, 10.425], [3.594, 10.123, 8.229], [2.75, 7.057, 5.969], [8.77, 5.338, 11.21], [6.445, 4.647, 10.729], [8.571, 10.13, 10.895], [6.418, 1.572, 5.228], [9.166, 7.465, 5.374], [10.271, 4.013, 12.771], [3.431, 10.082, 6.622], [10.021, 4.987, 5.863], [7.791, 7.989, 6.088], [2.642, 0.963, 6.258], [6.151, 4.342, 5.254], [6.517, 0.387, 7.573], [5.322, 7.829, 11.196], [2.553, 7.933, 12.397], [3.53, 10.211, 9.854], [3.996, 2.803, 9.946], [9.66, 3.036, 7.784], [7.491, 5.793, 10.231], [9.029, 7.041, 8.535], [10.364, 6.546, 6.004], [6.956, 3.012, 5.798], [6.589, 1.735, 8.458], [8.534, 3.008, 5.401], [9.867, 3.431, 6.209], [9.267, 0.024, 16.238], [9.182, 8.683, 11.23], [7.341, 9.453, 5.535], [6.012, 7.324, 23.765], [8.404, 9.073, 21.758], [3.205, 0.324, 23.713], [4.445, 5.536, 14.759], [5.683, 2.074, 21.954], [9.821, 0.32, 22.243], [6.012, 0.325, 23.766], [3.155, 9.075, 21.756], [0.16, 7.242, 17.872], [9.673, 3.714, 16.141], [4.35, 3.956, 20.156], [5.532, 3.716, 18.578], [0.029, 3.955, 18.064], [7.156, 9.073, 23.343], [0.936, 5.672, 16.826], [8.334, 2.001, 19.668], [4.57, 7.324, 22.239], [9.457, 0.299, 20.175], [2.923, 8.88, 19.616], [6.981, 0.24, 19.6], [4.284, 5.382, 18.051], [5.683, 5.573, 21.953], [3.154, 2.075, 21.756], [0.763, 0.321, 23.769], [3.154, 5.577, 21.756], [3.813, 10.115, 15.357], [8.453, 3.825, 23.717], [8.075, 5.544, 19.7], [1.908, 5.571, 23.344], [6.012, 3.825, 23.767], [0.433, 9.073, 21.956], [9.557, 9.076, 18.115], [7.157, 5.573, 23.344], [1.908, 2.072, 23.343], [1.866, 7.271, 19.07], [7.157, 2.073, 23.344], [0.762, 3.822, 23.772], [3.203, 3.824, 23.712], [1.691, 4.184, 19.027], [9.334, 5.62, 18.119], [8.404, 2.075, 21.759], [2.319, 8.897, 15.025], [2.623, 5.43, 13.567], [3.204, 7.324, 23.715], [9.82, 7.322, 22.244], [4.571, 3.825, 22.239], [6.995, 3.751, 20.002], [7.1, 2.235, 17.972], [6.838, 5.255, 17.957], [3.043, 5.457, 19.614], [0.432, 5.572, 21.957], [1.576, 1.433, 16.524], [8.832, 5.699, 14.326], [4.255, 7.252, 20.096], [0.432, 2.072, 21.959], [5.836, 0.361, 17.915], [1.213, 8.888, 16.68], [9.226, 7.546, 16.286], [0.764, 7.322, 23.768], [1.909, 9.071, 23.343], [9.82, 3.822, 22.244], [9.607, 7.322, 20.055], [8.453, 7.324, 23.718], [8.453, 0.322, 23.716], [3.681, 7.449, 15.103], [8.278, 9.047, 19.685], [4.572, 0.325, 22.241], [0.474, 0.27, 17.626], [5.682, 9.075, 21.953], [7.056, 7.342, 19.684], [8.404, 5.576, 21.759], [4.541, 1.941, 17.969], [8.157, 1.959, 16.095], [7.13, 9.008, 17.494], [7.806, 5.345, 16.068], [6.05, 6.541, 15.699], [7.206, 3.69, 15.093], [4.438, 6.386, 11.13], [0.122, 8.938, 11.926], [3.928, 3.867, 15.546], [9.532, 3.815, 19.972], [5.645, 8.836, 14.757], [9.781, 1.969, 18.13], [9.181, 7.638, 14.082], [5.521, 8.284, 12.713], [4.471, 9.348, 18.4], [5.569, 7.212, 18.113], [6.228, 0.619, 15.999], [0.469, 4.885, 14.836], [3.607, 1.778, 16.001], [7.871, 4.009, 13.009], [1.695, 10.296, 19.126]]}, "structure_after_r2SCAN": {"cell_angstrom": [10.5, 10.5, 29.0], "elements": "Si Si O O Si O Si O O O O O Si O O O Si O O O O Si O O Si O O O O O Si O O O O O O Si O O Si O O O Si O O O O O O Si O Si O O O Si O Si Si O Si Si Si Si Si O Si O Si O O O O Hf O Hf O O Hf O O Hf Hf Hf O Hf Hf O Hf O O O O O O O O Hf Hf O O O Hf Hf O Hf O O O O O Hf O O Hf Hf O O O Hf O O O O O Hf O O O Hf Hf O O O O Hf Hf Hf O O O O Y O Sc O O O O O O Y O Sc O O Y O Y Y Y O", "tags": "11101100101010010100111100111001100011101110011100100000011110100000011022212222111112112111122221212221221222112112221111211121112221221121212111111111111111111111", "positions_angstrom": [[1.908, 6.487, 12.734], [10.428, 4.752, 11.259], [9.544, 7.719, 9.882], [8.092, 8.083, 7.696], [0.164, 2.73, 9.019], [0.986, 6.911, 14.05], [3.524, 4.917, 7.721], [3.116, 3.634, 6.777], [2.166, 9.732, 10.649], [4.098, 6.416, 5.23], [4.266, 3.473, 11.377], [0.769, 2.7, 5.8], [1.735, 9.248, 12.124], [2.774, 8.664, 6.2], [2.64, 6.227, 7.362], [10.121, 1.604, 10.036], [5.498, 5.743, 5.862], [0.373, 4.106, 9.855], [1.29, 6.825, 5.274], [4.812, 10.078, 5.794], [4.653, 9.04, 10.299], [5.056, 4.864, 11.64], [0.91, 6.018, 11.545], [1.958, 9.954, 13.565], [6.309, 0.128, 5.988], [5.06, 5.32, 7.368], [8.459, 7.702, 12.235], [5.542, 4.822, 13.192], [3.432, 4.177, 9.185], [6.863, 2.955, 7.431], [2.055, 2.389, 6.757], [5.206, 2.264, 9.043], [3.426, 1.278, 10.301], [10.346, 6.828, 7.615], [1.585, 2.335, 8.315], [8.13, 5.674, 8.709], [7.99, 8.409, 14.753], [8.706, 1.145, 10.749], [7.598, 1.584, 9.662], [6.619, 6.899, 5.806], [8.658, 8.529, 16.287], [8.368, 1.846, 12.141], [6.701, 7.162, 10.341], [3.594, 10.123, 8.229], [2.75, 7.057, 5.969], [8.831, 5.246, 11.145], [6.497, 4.605, 10.823], [8.667, 10.034, 10.834], [6.418, 1.572, 5.228], [9.166, 7.465, 5.374], [10.414, 3.788, 12.527], [3.431, 10.082, 6.622], [10.021, 4.987, 5.863], [7.791, 7.989, 6.088], [2.642, 0.963, 6.258], [6.151, 4.342, 5.254], [6.517, 0.387, 7.573], [5.333, 7.758, 11.11], [2.633, 7.872, 12.359], [3.519, 10.178, 9.856], [3.993, 2.782, 9.927], [9.66, 3.036, 7.784], [7.514, 5.742, 10.236], [9.029, 7.041, 8.535], [10.364, 6.546, 6.004], [6.956, 3.012, 5.798], [6.589, 1.735, 8.458], [8.534, 3.008, 5.401], [9.867, 3.431, 6.209], [9.478, -0.548, 16.065], [9.274, 8.604, 11.22], [7.341, 9.453, 5.535], [6.178, 6.684, 23.364], [8.57, 8.433, 21.357], [3.37, -0.317, 23.312], [4.354, 5.13, 14.843], [5.849, 1.434, 21.553], [9.987, -0.32, 21.842], [6.177, -0.316, 23.364], [3.32, 8.434, 21.355], [0.248, 6.578, 17.664], [10.198, 2.908, 15.63], [4.506, 3.384, 19.718], [5.672, 3.175, 18.159], [0.27, 3.216, 17.638], [7.321, 8.433, 22.942], [1.111, 5.102, 16.566], [8.322, 1.484, 19.302], [4.736, 6.683, 21.838], [9.617, -0.259, 19.7], [3.05, 8.277, 19.231], [7.008, -0.291, 19.223], [4.346, 4.793, 17.482], [5.849, 4.933, 21.552], [3.32, 1.434, 21.355], [0.928, -0.32, 23.368], [3.32, 4.936, 21.355], [3.918, 9.722, 15.509], [8.618, 3.184, 23.316], [8.263, 4.913, 19.317], [2.073, 4.93, 22.942], [6.177, 3.184, 23.366], [0.598, 8.432, 21.554], [9.614, 8.444, 17.908], [7.322, 4.932, 22.943], [2.073, 1.431, 22.942], [2.007, 6.642, 18.76], [7.322, 1.432, 22.943], [0.928, 3.181, 23.37], [3.368, 3.183, 23.311], [1.777, 3.614, 18.806], [9.4, 4.856, 17.61], [8.57, 1.434, 21.358], [2.423, 8.504, 15.052], [2.822, 5.302, 13.302], [3.37, 6.684, 23.314], [9.985, 6.681, 21.843], [4.736, 3.184, 21.838], [7.11, 3.153, 19.64], [7.108, 1.676, 17.578], [6.912, 4.76, 17.705], [3.182, 4.87, 19.192], [0.598, 4.931, 21.556], [1.492, 1.158, 16.903], [8.998, 5.312, 14.143], [4.41, 6.628, 19.701], [0.597, 1.432, 21.558], [5.859, -0.09, 17.429], [1.385, 8.438, 16.715], [9.37, 7.011, 16.07], [0.929, 6.681, 23.367], [2.074, 8.43, 22.942], [9.985, 3.181, 21.843], [9.798, 6.544, 19.62], [8.619, 6.684, 23.317], [8.619, -0.318, 23.315], [3.761, 7.042, 15.129], [8.205, 8.519, 19.334], [4.737, -0.315, 21.84], [0.414, -0.294, 17.804], [5.848, 8.434, 21.552], [7.221, 6.761, 19.371], [8.57, 4.935, 21.358], [4.598, 1.519, 17.401], [8.396, 1.422, 15.722], [7.235, 8.478, 17.224], [7.963, 5.046, 15.895], [6.149, 6.119, 15.578], [7.397, 3.322, 15.004], [4.482, 6.302, 11.134], [0.169, 8.867, 12.036], [3.151, 3.463, 15.066], [9.664, 3.201, 19.62], [5.827, 8.442, 14.654], [9.646, 1.452, 17.761], [9.383, 7.226, 13.876], [5.583, 8.241, 12.6], [4.608, 8.833, 18.114], [5.688, 6.691, 17.805], [6.532, 0.008, 15.603], [0.878, 4.31, 14.555], [3.21, 1.367, 15.756], [7.948, 3.797, 12.916], [1.807, 9.75, 19.139]]}, "run_times": ["melt and quench of 2 cells with the learned potential PET-MAD, 64 runs (164 atoms): 2,374 to 6,176 s each on 4 vCPUs (AMD EPYC, Intel Xeon).", "r²SCAN relaxation, 128 runs (164 atoms): 116 to 1,543 s each on 16 vCPUs (AMD EPYC, Intel Xeon).", "HSE06 single point, 4 runs (164 atoms): 417 to 856 s each on 16 vCPUs (AMD EPYC, Intel Xeon)."]}